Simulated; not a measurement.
{"property": "binding energies and charge levels of a defect pair", "host": "polar orthorhombic HfO₂", "formula": "HfO2", "space_group": "Pca2_1", "defect": "Mg on a site of Hf next to Sr on a site of Hf", "symbol": "Mg_Hf–Sr_Hf", "method": "The defects' values and the gaps are calculated by DFT, and not measured. The main ones are the hybrid HSE06's, with PBE0's and r²SCAN's beside them where those were obtained. The program is the DFT code, a plane-wave PAW code, at 420 eV, with one mean-value k-point in each supercell. In every functional the cell is held at r²SCAN's lattice, and the host's sites and the distances between them are r²SCAN's. At each charge r²SCAN relaxed many starts in the small cell (sites, bonds made or broken, spins and random moves), and the best of those in the main cell. HSE06 then relaxed the best few at the charges that might be stable, with further starts where a carrier might settle on one atom. PBE0, whose gap is wider, relaxed HSE06's lowest states again. Charged cells have Kumagai and Oba's correction (Phys. Rev. B 89, 195205), by our own code, with the static permittivity. Band edges are the perfect crystal's in the same functional, a hybrid's from a coarse mesh plus r²SCAN's change to a fine one, and they aren't shifted to the measured gap. As a check of the size, r²SCAN's lowest structures were relaxed again in the large cell. There is no spin–orbit coupling, dispersion term or vibrational energy. Each run's spin is collinear and fixed. Open shells with no net spin were tried only on dangling bonds in a covalent crystal, or where some moments had turned over by themselves. Holes on separate anions were mostly tried only with parallel spins, so their net spin is undecided.", "known_error": "Against 60 measured levels of pairs, most of them in Si and none a deep one in an oxide, this method's HSE06 missed by 0.09 eV on average and by at most 0.42, so close levels or spins may be in the wrong order, and 14 of the 60 came out metastable or at or beyond a band's edge. Against 18 measured binding energies HSE06 missed by 0.21 eV on average and by at most 0.74, nearly always binding too strongly. Other functionals' values weren't checked against measurements. Levels in wide-gap oxides and nitrides are probably less sure, since they move with the share of exact exchange. The large cell moved about 95% of r²SCAN's levels and bindings by 0.09 eV or less, though it tends to move a layered host's further. Searching 61 defects again, with three times the random moves, found a lower state in HSE06 for 5 of them, by 0.2 to 0.5 eV, and at 7 of 183 stable charges.", "definitions": "The two parts are nearest neighbours of their kinds of site, and an interstitial lies beside its partner or on an atom beside it. A binding energy is the separate parts' energy less the pair's, so it's positive where they attract. At a fixed charge the parts share it in the cheapest way that their counted states allow, which may leave a hole (h⁺) or an electron (e⁻) to the crystal. At a given Fermi level each has its own stable charge, and electrons come and go at that level. A neutral defect is the lowest of its neutral state and its charged ones with their carriers given to the crystal, at the band's edge or self-trapped. Each charge has the lowest sites, shape and spin that were found for it, so a level may join states on unlike sites. Levels are thermodynamic. Stable charges, structures and unlabelled values are HSE06's. A level at or just beyond an edge is of a localised state, and may lie inside the real gap, above all where HSE06's is too narrow. Another functional's values are for the same charges, from its own valence band, and may lie outside its own gap. They're left out where no such state was obtained in it, or its lowest isn't counted. A state isn't counted if a carrier has over 30% of its weight spread on the far half of the atoms, so shallow, hydrogen-like levels are missing, and such a donor or acceptor shows as charged across the gap. Nor is one in which the host breaks down at an extreme charge, by joining its anions with more holes than the parts bring or by further atoms leaving their sites, though most that have a milder charge's shape do count, as do most pairs with v_O at +2. Such states weren't searched in full. A state's energy is its cell's less the perfect cell's, with its electrons exchanged at the valence band's top and no reservoir for its atoms. Its nearest atoms are in Å from its middle. An atom's moment is the spin in its share of the cell, which can be a neighbour's dangling bond's. A small v is a vacancy.", "notes_with_values_in_HSE06_unless_they_name_another_method": ["At charges of +5 and above the search is much less sure in this polar host. In HSE06, like defects in polar HfO₂ and Hf₀.₅Zr₀.₅O₂ differed there by up to 2 eV.", "Some of these results are doubtful; see the notes after them."], "band_gap_eV": {"HSE06": 6.08, "PBE0": 6.85, "r2SCAN": 4.94}, "binding_energies": {"at_fixed_charge": [{"reaction": "Mg_Hf(0) + Sr_Hf(0) → Mg_Hf–Sr_Hf(0)", "binding_eV": {"HSE06": 1.86, "PBE0": 1.87, "r2SCAN": 1.86, "r2SCAN_in_the_large_cell": 1.82}}, {"reaction": "Mg_Hf(-2) + Sr_Hf(0) → Mg_Hf–Sr_Hf(-2)", "binding_eV": {"HSE06": 1.23, "PBE0": 1.24, "r2SCAN": 1.19, "r2SCAN_in_the_large_cell": 1.15}}, {"reaction": "Mg_Hf(-2) + Sr_Hf(-2) → Mg_Hf–Sr_Hf(-4)", "binding_eV": {"HSE06": -0.56, "PBE0": -0.56, "r2SCAN": -0.55, "r2SCAN_in_the_large_cell": -0.59}}], "by_fermi_level_in_HSE06": [{"fermi_level": "the host's own trapped hole's", "reaction": "Mg_Hf(+1) + Sr_Hf(+2) + 3 e⁻ → Mg_Hf–Sr_Hf(0)", "doubt": "Undecided, since in HSE06 it would move by -1.6 eV with the rearranged states that aren't counted.", "binding_eV": {"HSE06": 0.73}}, {"fermi_level": "mid-gap", "reaction": "Mg_Hf(-2) + Sr_Hf(-2) → Mg_Hf–Sr_Hf(-4)", "binding_eV": {"HSE06": -0.56}}, {"fermi_level": "the conduction band's bottom", "reaction": "Mg_Hf(-2) + Sr_Hf(-2) → Mg_Hf–Sr_Hf(-4)", "binding_eV": {"HSE06": -0.56}}], "between_neutral_defects_in_HSE06": {"binding_eV": {"HSE06": 1.86}, "with_their_carriers_in_the_crystal": []}}, "stable_charges_in_HSE06": [0, -2, -4], "charge_transition_levels": [{"transition": "(0/-2)", "above_valence_band_eV": {"HSE06": 1.45, "PBE0": 1.84, "r2SCAN": 0.62, "r2SCAN_in_the_large_cell": 0.62}, "below_conduction_band_in_HSE06_eV": 4.63}, {"transition": "(-2/-4)", "above_valence_band_eV": {"HSE06": 2.08, "PBE0": 2.47, "r2SCAN": 1.22, "r2SCAN_in_the_large_cell": 1.24}, "below_conduction_band_in_HSE06_eV": 4.0}], "levels_of_metastable_charges_between": [{"transition": "(0/-1)", "above_valence_band_eV": {"HSE06": 1.79, "r2SCAN": 0.78}, "below_conduction_band_in_HSE06_eV": 4.29}, {"transition": "(-1/-2)", "above_valence_band_eV": {"HSE06": 1.11, "r2SCAN": 0.47}, "below_conduction_band_in_HSE06_eV": 4.98}, {"transition": "(-2/-3)", "above_valence_band_eV": {"HSE06": 2.24, "r2SCAN": 1.22}, "below_conduction_band_in_HSE06_eV": 3.84}, {"transition": "(-3/-4)", "above_valence_band_eV": {"HSE06": 1.92, "r2SCAN": 1.22}, "below_conduction_band_in_HSE06_eV": 4.17}], "parts_alone": {"Mg_Hf": {"stable_charges_in_HSE06": [1, 0, -2], "charge_transition_levels": [{"transition": "(+1/0)", "above_valence_band_eV": {"HSE06": 0.76, "PBE0": 1.15, "r2SCAN": 0.08, "r2SCAN_in_the_large_cell": 0.05}, "below_conduction_band_in_HSE06_eV": 5.32}, {"transition": "(0/-2)", "above_valence_band_eV": {"HSE06": 1.14, "PBE0": 1.52, "r2SCAN": 0.28, "r2SCAN_in_the_large_cell": 0.28}, "below_conduction_band_in_HSE06_eV": 4.95}], "levels_of_metastable_charges_between": [{"transition": "(0/-1)", "above_valence_band_eV": {"HSE06": 1.17, "PBE0": 1.55, "r2SCAN": 0.16, "r2SCAN_in_the_large_cell": 0.16}, "below_conduction_band_in_HSE06_eV": 4.91}, {"transition": "(-1/-2)", "above_valence_band_eV": {"HSE06": 1.1, "PBE0": 1.49, "r2SCAN": 0.41, "r2SCAN_in_the_large_cell": 0.4}, "below_conduction_band_in_HSE06_eV": 4.98}]}, "Sr_Hf": {"stable_charges_in_HSE06": [2, 1, 0, -2], "charge_transition_levels": [{"transition": "(+2/+1)", "above_valence_band_eV": {"HSE06": 0.56, "PBE0": 0.94, "r2SCAN": -0.04, "r2SCAN_in_the_large_cell": -0.04}, "below_conduction_band_in_HSE06_eV": 5.53}, {"transition": "(+1/0)", "above_valence_band_eV": {"HSE06": 0.71, "PBE0": 1.09, "r2SCAN": 0.07, "r2SCAN_in_the_large_cell": 0.08}, "below_conduction_band_in_HSE06_eV": 5.37}, {"transition": "(0/-2)", "above_valence_band_eV": {"HSE06": 1.18, "PBE0": 1.57, "r2SCAN": 0.35, "r2SCAN_in_the_large_cell": 0.36}, "below_conduction_band_in_HSE06_eV": 4.9}], "levels_of_metastable_charges_between": [{"transition": "(0/-1)", "above_valence_band_eV": {"HSE06": 1.29, "PBE0": 1.67, "r2SCAN": 0.29, "r2SCAN_in_the_large_cell": 0.31}, "below_conduction_band_in_HSE06_eV": 4.79}, {"transition": "(-1/-2)", "above_valence_band_eV": {"HSE06": 1.08, "PBE0": 1.46, "r2SCAN": 0.42, "r2SCAN_in_the_large_cell": 0.42}, "below_conduction_band_in_HSE06_eV": 5.01}]}}, "states": [{"method": "HSE06", "charge": 0, "stable_for_fermi_levels_eV": [0.0, 1.45], "net_spin_μB": 0, "structure": "One O lies between the sites, with 2 O at 1.42 Å, 1 Mg at 2.04 Å, 1 Hf at 2.63 Å and 1 Sr at 2.80 Å. One Mg lies 0.59 Å from a 7-fold site of Hf, with 6 O at 1.93 to 2.17 Å. One Sr lies 0.30 Å from a 7-fold site of Hf, with 8 O at 2.31 to 2.80 Å. A 3-fold site of O is empty, 1.80 Å from the O, 2.56 Å from the Mg and 1.76 Å from the Sr.", "energy_eV": {"HSE06": 25986.224}, "of_which_Kumagai_Oba_correction_eV": 0, "nearest_atoms": ["O 0.37 0.28 -1.02", "Mg -0.38 -1.61 -1.17", "Sr -0.33 1.41 1.45", "O -0.77 0.41 -1.86", "O 1.56 0.06 -1.77", "O -1.62 -2.11 0.21", "O 0.91 -2.47 -2.40", "O -1.86 -2.17 -2.41", "O 1.04 -2.23 0.23", "O 0.98 2.73 2.81", "Hf 2.25 -1.17 1.52", "O -2.33 0.50 0.59", "O -1.11 0.57 3.57", "O 1.18 2.82 0.13", "O -1.68 3.07 0.10", "O -1.78 3.01 2.77", "O 2.78 0.62 0.71", "O 1.43 0.00 3.07", "Hf 2.50 1.81 -1.05", "O 0.86 2.60 -2.35", "O -1.05 -4.39 -1.78"], "next_state_found": {"method": "HSE06", "higher_by_eV": {"HSE06": 0.09}, "net_spin_μB": 0, "structure": "One O lies between the sites, with 1 O at 1.46 Å, 1 Mg at 1.98 Å and 1 Hf at 2.22 Å. One Mg lies 0.43 Å from a 7-fold site of Hf, with 7 O at 1.98 to 2.54 Å. One O lies between the sites, with 1 O at 1.45 Å, 1 Mg at 2.02 Å, 1 Hf at 2.08 Å and 1 Sr at 2.95 Å. One Sr lies 0.36 Å from a 7-fold site of Hf, with 8 O at 2.35 to 2.95 Å. A 3-fold site of O is empty, 1.01 Å from the O, 2.26 Å from the Mg and 3.39 Å from the O. A 3-fold site of O is empty, 2.66 Å from the O, 2.45 Å from the Mg and 1.26 Å from the O. The two empty sites are 2.97 Å apart. Of the host's other atoms, these have drawn together: Hf–O from 3.25 to 2.44 Å."}}, {"method": "HSE06", "charge": -1, "stable_for_fermi_levels_eV": null, "net_spin_μB": 1, "structure": "One O lies between the sites, with 1 O at 1.32 Å, 1 Mg at 2.02 Å, 1 Hf at 2.39 Å and 1 Sr at 2.88 Å. One Mg lies 0.46 Å from a 7-fold site of Hf, with 6 O at 1.97 to 2.42 Å. One Sr lies 0.30 Å from a 7-fold site of Hf, with 8 O at 2.32 to 2.88 Å. A 3-fold site of O is empty, 1.70 Å from the O, 2.52 Å from the Mg and 1.76 Å from the Sr. Its largest moments, in μB, are 0.51 on O, 0.29 on O and 0.14 on O.", "energy_eV": {"HSE06": 25988.016}, "of_which_Kumagai_Oba_correction_eV": 0.347}, {"method": "HSE06", "charge": -2, "stable_for_fermi_levels_eV": [1.45, 2.08], "net_spin_μB": 0, "structure": "One O lies between the sites, with 1 O at 1.45 Å, 1 Mg at 2.02 Å, 2 Hf at 2.13 to 2.88 Å and 1 Sr at 2.68 Å. One Mg lies 0.48 Å from a 7-fold site of Hf, with 5 O at 1.94 to 2.34 Å. One Sr lies 0.38 Å from a 7-fold site of Hf, with 8 O at 2.32 to 2.87 Å. A 3-fold site of O is empty, 1.02 Å from the O, 2.47 Å from the Mg and 1.69 Å from the Sr.", "energy_eV": {"HSE06": 25989.125}, "of_which_Kumagai_Oba_correction_eV": 0.859, "nearest_atoms": ["O 0.06 -0.84 -0.51", "Mg -1.64 -0.73 0.58", "Sr 1.11 1.48 0.32", "O -0.10 -2.22 -0.92", "O -2.76 -1.92 1.63", "O -2.14 0.89 -0.40", "O -0.67 0.16 2.14", "Hf 1.06 -0.97 -2.39", "O -0.19 2.87 1.65", "O -2.91 -1.94 -0.98", "O 3.16 0.66 -0.53", "O 1.95 0.70 2.43", "O -0.36 2.87 -1.04", "O -0.05 -2.38 1.67", "O 2.58 3.16 1.64", "O 2.50 3.22 -1.02", "O 2.40 -1.91 -0.99", "O -0.71 0.10 -2.96", "O -3.34 0.76 2.11", "Hf 1.37 -3.23 0.39", "O 1.85 0.79 -2.91"], "next_state_found": {"method": "HSE06", "higher_by_eV": {"HSE06": 0.1}, "net_spin_μB": 0, "structure": "One Mg lies 0.30 Å from a 7-fold site of Hf, with 7 O at 1.98 to 2.37 Å. One Sr lies on a 7-fold site of Hf, with 8 O at 2.23 to 3.12 Å. Those two atoms are 3.85 Å apart. Of the host's other atoms, these have drawn together: O–O from 2.72 to 1.47 Å."}}, {"method": "HSE06", "charge": -3, "stable_for_fermi_levels_eV": null, "net_spin_μB": 1, "structure": "One Mg lies on a 7-fold site of Hf, with 7 O at 2.01 to 2.60 Å. One Sr lies on a 7-fold site of Hf, with 8 O at 2.32 to 3.03 Å. Those two atoms are 3.57 Å apart. Its largest moments, in μB, are 0.62 on O and 0.35 on O.", "energy_eV": {"HSE06": 25991.37}, "of_which_Kumagai_Oba_correction_eV": 1.563}, {"method": "HSE06", "charge": -4, "stable_for_fermi_levels_eV": [2.08, 6.08], "net_spin_μB": 0, "structure": "One Mg lies on a 7-fold site of Hf, with 7 O at 2.05 to 2.58 Å. One Sr lies on a 7-fold site of Hf, with 7 O at 2.24 to 2.45 Å. Those two atoms are 3.79 Å apart.", "energy_eV": {"HSE06": 25993.285}, "of_which_Kumagai_Oba_correction_eV": 2.392, "nearest_atoms": ["Mg 1.47 0.01 -1.20", "Sr -1.47 -0.01 1.20", "O 0.15 -1.19 -0.19", "O 0.50 1.63 -2.08", "O 1.95 0.95 0.64", "O 3.17 0.96 -2.06", "O -0.63 1.92 0.43", "O 2.72 -1.44 0.00", "O 2.51 -1.49 -2.60", "O 0.00 -1.15 2.57", "O -3.45 1.03 0.36", "O -2.77 -1.57 -0.15", "O -2.13 0.96 3.36", "O -2.85 -1.50 2.58", "O -0.29 -1.16 -2.69"], "next_state_found": {"method": "HSE06", "higher_by_eV": {"HSE06": 0.02}, "net_spin_μB": 0, "structure": "One Mg lies on a 7-fold site of Hf, with 6 O at 1.98 to 2.45 Å. One Sr lies on a 7-fold site of Hf, with 8 O at 2.26 to 3.09 Å. Those two atoms are 3.54 Å apart."}}, {"method": "HSE06", "charge": -6, "stable_for_fermi_levels_eV": null, "net_spin_μB": 0, "structure": "One Mg lies on a 7-fold site of Hf, with 7 O at 2.06 to 2.59 Å. One Sr lies on a 7-fold site of Hf, with 7 O at 2.31 to 2.47 Å. Those two atoms are 3.39 Å apart. Of the host's other atoms, these have drawn together: O–Hf from 3.25 to 2.37 Å. Of the host's other atoms, these have drawn apart: Hf–O from 2.14 to 2.94 Å.", "energy_eV": {"HSE06": 26005.609}, "of_which_Kumagai_Oba_correction_eV": 4.162}, {"method": "HSE06", "charge": -7, "stable_for_fermi_levels_eV": null, "net_spin_μB": 1, "structure": "One Mg lies on a 7-fold site of Hf, with 7 O at 2.06 to 2.64 Å. One Sr lies on a 7-fold site of Hf, with 7 O at 2.30 to 2.48 Å. Those two atoms are 3.44 Å apart. Of the host's other atoms, these have drawn together: O–Hf from 3.43 to 2.69 Å and O–Hf from 3.25 to 2.49 Å. Of the host's other atoms, these have drawn apart: Hf–O from 2.14 to 2.93 Å. Its largest moments, in μB, are 0.29 on Hf and 0.27 on Hf.", "energy_eV": {"HSE06": 26012.299}, "of_which_Kumagai_Oba_correction_eV": 5.357}], "search": {"charges_tried": [-8, -7, -6, -5, -4, -3, -2, -1, 0, 1], "r2SCAN_relaxations_in_the_small_cell": 590, "r2SCAN_relaxations_in_the_main_cell": 62, "HSE06_relaxations": 54}, "host_crystal": {"lattice": "relaxed in r²SCAN", "primitive_cell_Å": ["0.0000 5.0304 0.0000", "0.0000 0.0000 5.0591", "5.2463 0.0000 0.0000"], "atoms_Å": ["Hf 0.1704 1.1720 0.0018", "Hf 5.0759 3.8585 2.5313", "Hf 2.4527 1.1720 2.5313", "Hf 2.7936 3.8585 0.0018", "O 0.6975 2.1630 1.8247", "O 4.5489 2.8675 4.3542", "O 1.9257 2.1630 4.3542", "O 3.3206 2.8675 1.8247", "O 1.2181 4.8348 3.7957", "O 4.0283 0.1956 1.2662", "O 1.4051 4.8348 1.2662", "O 3.8412 0.1956 3.7957"], "static_permittivity_in_r2SCAN_xx_yy_zz": [19.2, 23.7, 22.0], "supercells": {"small": {"atoms": 96, "nearest_image_Å": 10.5}, "main": {"atoms": 144, "nearest_image_Å": 12.4, "matrix": [[-2, 1, -1], [1, -2, -1], [-1, -2, 1]], "k_point": [0.188, 0.187, -0.25]}, "large": {"atoms": 312, "nearest_image_Å": 16}}}, "notes_on_the_results": {"notes_with_values_in_HSE06_unless_they_name_another_method": ["In HSE06 this host's cell holds several electrons about 0.5 eV under the conduction band even around isovalent Zr, so a level within 0.7 eV of that band may be partly the host's own.", "Mg_Hf–Sr_Hf(0) has more of the host's atoms off their sites than at -4, so its further carriers may be held by the rearranged host as much as by the defect.", "Mg_Hf–Sr_Hf(-2) has more of the host's atoms off their sites than at -4, so its further carriers may be held by the rearranged host as much as by the defect.", "Mg_Hf–Sr_Hf(+1) has a state in which atoms of the host have joined or left their sites to take the further holes, which isn't counted. It would lie under the less positive charges for a Fermi level below 0.65 eV.", "Mg_Hf(+1) has more bonds between the host's anions than at -2, so its further holes may be held by the rearranged host as much as by the defect.", "Mg_Hf(0) has more of the host's atoms off their sites than at -2, so its further carriers may be held by the rearranged host as much as by the defect.", "As the cell gives it, Mg_Hf would also take the charge -4 and -6 within 0.7 eV of the conduction band. That isn't counted, as those electrons may be the host's own, and so may those of any level as near to that band.", "Mg_Hf(+1) has a state in which atoms of the host have joined or left their sites to take the further holes, which isn't counted. It would lie under the less positive charges for a Fermi level below 0.99 eV. The state that is given lies 0.23 eV above it.", "Mg_Hf(+2) has a state in which atoms of the host have joined or left their sites to take the further holes, which isn't counted. It would lie under the less positive charges for a Fermi level below 1.16 eV.", "Sr_Hf(+2) has more bonds between the host's anions than at -2, so its further holes may be held by the rearranged host as much as by the defect.", "Sr_Hf(+1) has more bonds between the host's anions than at -2, so its further holes may be held by the rearranged host as much as by the defect.", "As the cell gives it, Sr_Hf would also take the charge -4, -6 and -7 within 0.7 eV of the conduction band. That isn't counted, as those electrons may be the host's own, and so may those of any level as near to that band.", "Sr_Hf(-8) has a state in which atoms of the host have left their sites to take the further electrons, which isn't counted. It would lie under the more positive charges for a Fermi level above 5.94 eV.", "Sr_Hf(+2) has a state in which atoms of the host have joined or left their sites to take the further holes, which isn't counted. It would lie under the less positive charges for a Fermi level below 0.95 eV. The state that is given lies 0.62 eV above it.", "In HSE06 the host traps a hole by itself, 0.30 eV from the band's edge, so a further one that a defect holds no more than 0.05 eV deeper isn't counted."]}, "run_times": ["search of many r²SCAN relaxations, four at a time, in the small cell, 14 runs (96 atoms): 1,475 to 5,064 s each on 16 vCPUs (AMD EPYC).", "r²SCAN relaxation, in the main cell, 63 runs: 77 to 723 s each on 8 vCPUs (AMD EPYC, Intel Xeon).", "HSE06 band edges, in the primitive cell (12 atoms): 27 s on 32 vCPUs (AMD EPYC).", "r²SCAN band edges, in the primitive cell, 2 runs (12 atoms): 8 to 29 s each on 32 vCPUs (AMD EPYC).", "HSE06 relaxation, in the main cell, 55 runs: 7 to 37 s each on one H100.", "r²SCAN relaxation, in the large cell, 6 runs: 5 to 11 s each on one H100.", "PBE0 relaxation, in the main cell, 6 runs: 6 to 8 s each on one H100.", "PBE0 band edges, in the primitive cell (12 atoms): 25 s on 32 vCPUs (AMD EPYC)."]}